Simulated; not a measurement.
{"formula": "Na5UTe5", "space_group": "C2/m", "property": "magnetic ordering temperature, exchange couplings and magnons", "method": {"name": "r²SCAN+rVV10 fit to collinear orders' energies, with a classical Monte Carlo", "program": "The DFT code and UppASD 6.0.2", "known_error": "Our tests had too few crystals with such spins to give its error."}, "notes": ["These values belong to the calculated collinear order, which may well not be the real one, and another order would have others.", "The couplings are from the energies of collinear orders, with the relaxed crystal held. 10 runs were made, in cells of up to 22 atoms. The k-meshes have 30 to 36 points.", "The Curie–Weiss temperature is much rougher than an ordering temperature, and can have the wrong sign where couplings compete.", "With the same couplings, quantum spins S would have mean-field and Curie–Weiss temperatures (S + 1)/S times as large as these classical ones.", "The remaining notes are on the crystal's structure and ground state.", "A partly filled 5f shell has several states in r²SCAN, and a calculation can end in one that is up to 0.1 eV per atom above the lowest, with another gap and another ranking of the magnetic orders.", "The ground state's moments on uranium are the spins alone, without the orbital moments that spin–orbit coupling brings. The real moments on uranium, and their order, may be quite different, or they may vanish.", "With moments on an open 5f shell, the gap in r²SCAN+rVV10 was typically one to two thirds of HSE06's in our tests, both without spin–orbit coupling, which may narrow them.", "With spin–orbit coupling a gap in r²SCAN+rVV10 is usually too narrow, so it needn't be nearer the real one than the gap without.", "r²SCAN+rVV10 can choose the wrong magnetic order, or give one to a crystal that really has none."], "caution": "Some of these results are doubtful; see the notes after them.", "values": {"neel_temperature_K": null}, "structure": {"cell": {"a": 14.683, "b": 6.114, "c": 8.807, "beta": 108.3}, "sites": [["Na", "2a", 0, 0, 0], ["Na", "4i", 0.3105, 0, 0.1759], ["Na", "4i", 0.3171, 0, 0.642], ["U", "2c", 0, 0, 0.5], ["Te", "2d", 0, 0.5, 0.5], ["Te", "4i", 0.1456, 0, 0.3293], ["Te", "4i", 0.1554, 0, 0.8176]], "relaxed_in": "r²SCAN+rVV10", "starting_structure": "a calculated one from the Alexandria database"}, "ground_state": {"method": "r²SCAN+rVV10", "program": "dft", "energy_above_hull_meV_per_atom": 63, "magnetic_order": "antiferromagnetic"}, "notes_on_the_results": {"notes": ["The fit is too poor for any of the figures below to be given as a value. Such a misfit comes from couplings of more than two spins, from orbitals that are filled differently in different orders, or from longer couplings than could be fitted.", "They are fitted to E = −Σ J e·e over pairs of unit vectors, so a positive J favours parallel spins. There are 3 couplings, out to 8.8 Å, which take in those of longer bonds. The fit misses the energies by 1.5 meV per spin, where those energies span 21 meV per spin. The spins are U 1.0 μB, as their shares of the net moment when all are parallel. Spin–orbit coupling is left out, and the functional describes the f moments of U badly, so what follows may be far from the truth.", "The chief couplings in meV, each with the first atom's number of such neighbours and how their spins lie: U–U −5.76 (2 at 6.11 Å, opposed), −0.91 (4 at 7.95 Å, half opposed), −3.27 (2 at 8.81 Å, opposed).", "All of one atom's couplings add up to: U +18.1 meV. In such a sum each counts as positive where it favours this order. In the model, parallel spins lie 20 meV per spin above this order, with the structure held.", "Cooled in UppASD, the model ends in a spiral or canted state, 0.04 meV per spin below this order. That gain is 0.4% of the cooled state's energy. In that state the U–U pairs at 7.95 Å that are parallel in this order have a mean cosine of +0.17, and the U–U pairs at 7.95 Å that are opposed in this order have a mean cosine of −0.30. The gain is under twice what the fit misses its own energies by, so it doesn't show which state is really lower.", "In a classical Monte Carlo (UppASD) the cooled state orders at 30 K, against 70 K in mean field. That state isn't the collinear order that was calculated, but is nearly level with it and has no net moment either. In one direction its order has next to no stiffness, since its layers or chains are hardly coupled or since couplings cancel, and a lone layer or chain of such spins never quite orders. So the Monte Carlo's figure is only an estimate: the temperature at which the order spreads across the finite sample that was simulated, or across one of its layers. Whether and where the real crystal orders would depend on its anisotropy and on quantum fluctuations, which are left out. The Curie–Weiss temperature is −84 K for these classical spins.", "The remaining notes are on the crystal's structure and ground state.", "The ground state's band edges weren't searched for again with spin–orbit coupling, so its gap with that may be too wide."]}, "run_times": {"this_property": ["r²SCAN+rVV10 single point, 10 runs (22 atoms, spin-polarised): from 21 s (30 k-points) to 86 s (36 k-points) on 16 vCPUs (Intel Xeon), summing to 5.9 min.", "UppASD, classical Heisenberg Monte Carlo temperature scan with the model's ground state and spin waves (2 spins and 8 couplings per cell, supercells of some thousands of spins): 40 s on 16 vCPUs (AMD EPYC).", "Together these used 1.8 vCPU-hours."]}}